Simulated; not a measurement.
{"formula": "SmPdSn", "space_group": "Pnma", "property": "optical response and colour of a metal", "method": {"name": "r²SCAN", "program": "our DFT code", "known_error": "In our tests on 21 metals, its reflectance near 633 nm missed the measured one by 4 percentage points in the median, but by 19 to 28 in copper, TiN and AuAl₂, and in an earlier test by 38 in VN."}, "notes": ["The spectrum is that of independent particles, without local fields or spin–orbit coupling. The free electrons' damping isn't calculated, but taken as 0.1 eV. The transitions between bands are smeared by 0.1 eV, and their lifetimes, which would smooth peaks and dips, are left out.", "A reflectance is a flat surface's at normal incidence, and the colour is that of its mirror reflection in daylight. They and ε are means over polarisations. The film is free-standing and has that mean ε, and the sunlight is AM1.5G. The sphere is far smaller than the wavelength, and a value for a range is a mean over photon energy.", "The 4f electrons of Sm are held in the core, so every transition from or to them is missing.", "The lowest plasmon is taken as the first energy at which ε₁ rises through zero with an ε₂ under 2, or under 5 if that zero is sharp. The strongest peak of energy loss can lie far higher. Over 8 eV ε₁ often grazes zero, so the plasmon can be many eV wide, and another zero could have counted. Its energy hasn't been tested against measurement.", "The remaining notes are on the crystal's structure and ground state.", "Sm is calculated as trivalent, with its 4f electrons held in the core, so their moment and levels are left out. Its PAW file is pslibrary's, regenerated with an added f projector that was set by agreement with VASP.", "The ground state's values with spin–orbit coupling are our DFT code's without it, plus the changes that VASP finds in r²SCAN, since our DFT code can't add it with our PAW files that hold 4f electrons in the core."], "caution": "The crystal's structure or ground state is in some doubt; see the notes after the results.", "values": {"unscreened_plasma_energy_of_free_electrons_eV": 3.5, "least_unscreened_plasma_energy_over_polarisations_eV": 3.17, "polarisation_of_plasmon_and_onset": "along b", "lowest_plasmon_eV": 13.5, "interband_onset_eV": null, "reflectance_percent": {"450 nm": 39, "550 nm": 41, "633 nm": 45, "650 nm": 46}, "permittivity_at_633_nm": {"ε1": 1.3, "ε2": 13}, "interband_ε2": {"0.5 eV": 33, "0.75 eV": 20, "1 eV": 19, "1.25 eV": 22, "1.5 eV": 18, "2 eV": 12, "3 eV": 10, "5 eV": 7.8}, "colour_CIELAB": {"L*": 71, "a*": 2, "b*": 3, "C*": 4}, "sunlight_absorbed_by_an_opaque_piece_percent": 51, "daylight_through_a_10_nm_film_percent": 37, "width_of_hyperbolic_range_eV": 0.0, "absorption_of_a_small_sphere_in_water_um2_per_um3": {"400 to 700 nm": 17, "700 to 1350 nm": 7.5}, "mean_interband_ε2_from_800_to_2500_nm": 21}, "structure": {"cell": {"a": 7.383, "b": 4.664, "c": 7.968}, "sites": [["Sm", "4c", -0.0108, 0.25, 0.2053], ["Pd", "4c", 0.2005, 0.25, 0.5838], ["Sn", "4c", 0.3077, 0.25, 0.9121]], "relaxed_in": "r²SCAN", "starting_structure": "a measured one from the Crystallography Open Database"}, "ground_state": {"method": "r²SCAN", "program": "our DFT code", "energy_above_hull_meV_per_atom": 0, "magnetic_order_without_4f_moments": "none"}, "notes_on_the_results": {"notes": ["The free electrons' plasma energy is 3.50 eV (3.2 along a, 4.0 along b and 3.2 along c). The plasmon is given for light polarised along b, where the crystal conducts best. That polarisation's ε₁ first rises through zero at 1.19 eV, but with an ε₂ of 17 that is too damped to count as a plasmon. The lowest zero that is sharp, or has little loss, is the plasmon at 13.50 eV.", "Up to 8 eV, the mean ε₂ of the transitions between bands has a local peak of 12 at 4.1 eV. For light polarised along b, the ε₂ of the transitions between bands is already over 1 at 0.3 eV, the lowest energy that is looked at, so no onset is given. A clear window, in which it stays under 1 just above the plasmon, is looked for only where the plasmon lies under 5 eV.", "At 633 nm, by axis, ε is −3.9 + 13i along a, 2.3 + 8.7i along b and 5.6 + 17i along c. Depending on the polarisation, it reflects 54% along a, 36% along b and 47% along c, a contrast of 18 points.", "The absorption of a small sphere of it in water has no strong, clear peak between 0.5 and 5 eV, but rises to 65 μm² per μm³ by 5 eV. The sphere's plasmon needs ε₁ near −3.5 and a small ε₂.", "From 1.26 eV to 2.30 eV, ε₁ is negative for one polarisation and positive for another, and that is the widest of several such stretches. But to count as hyperbolic it has to be larger in size than ε₂ in both, and no such range is 0.05 eV wide. Within that stretch it comes nearest at 2.00 eV, where ε is −3.8 + 12i along a, 2.9 + 8.5i along b and 5.1 + 17i along c.", "The remaining notes are on the crystal's structure and ground state.", "Learned potentials relaxed some other structures of this formula and put them higher, and DFT didn't calculate them, so one may still be lower."]}, "run_times": {"this_property": ["Our DFT code, r²SCAN single point with independent-particle optics (12 atoms, 224 k-points, 117 empty bands): 50 min on 4 vCPUs (AMD EPYC)."]}}